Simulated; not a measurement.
{"formula": "YNiZn3", "space_group": "P2_1/m", "property": "orbital make-up of the electronic states", "method": {"name": "r²SCAN, with Löwdin's projections of the states", "program": "our DFT code", "known_error": "In our tests on 61 crystals, our DFT code and VASP agreed within 0.05 eV on a centre and 1 point on a share nine times in ten, but another choice of orbitals often changes a share by 10 to 60% of itself, and typically moves a centre by 0.1 eV, or by 0.3 for an early metal's d and 0.7 for a metal's p."}, "notes": ["Our DFT code projects the states on free atoms' orbitals, made orthogonal by Löwdin's method, and our own script averages over energy, so counts and shares are approximate.", "A shell's centre is the mean energy of the middle 80% of its filled states, over all its element's atoms, and its marks are the means around their 10% and 90% points. Its count includes its share of the bonds, so a formally empty shell has one too.", "In our tests against measurement (in arXiv:1505.05245 and arXiv:2007.11150), r²SCAN put the d states of Zn and Cd 1.6 to 3.2 eV too high.", "Energies are from the Fermi level, and states are counted down to −12 eV, or −17 for Y 4d and Zn 3d. A shell may have gaps between its marks, so its centre is a mean and needn't be a level. Weight in a distant band can pull a mark far out, and the centre too.", "Densities of states are of both spins, and are converged to about 5%, except beside narrow peaks and in dips. Those at the Fermi level are averaged over about 0.1 eV, so beside a steep edge they take in its tail.", "The d shell of Y is wide enough to take in part of the neighbours' states, so its weight in the filled states and at the Fermi level can be too high."], "caution": "Some of these results are doubtful; see the notes after them.", "structure": {"cell": {"a": 6.284, "b": 4.079, "c": 6.689, "beta": 103.03}, "sites": [["Y", "2e", 0.2043, 0.25, 0.1885], ["Ni", "2e", 0.4698, 0.25, 0.7428], ["Zn", "2e", 0.0836, 0.25, 0.6489], ["Zn", "2e", 0.6698, 0.25, 0.4707], ["Zn", "2e", 0.6665, 0.25, 0.0971]], "relaxed_in": "r²SCAN", "starting_structure": "a calculated one from the Alexandria database"}, "values": {"filled_shells": {"Y 4d": {"electrons_per_atom": 2.6, "centre_eV": -2.09, "lower_mark_eV": -5.9, "upper_mark_eV": -0.2}, "Ni 3d": {"electrons_per_atom": 9.0, "centre_eV": -1.79, "lower_mark_eV": -2.9, "upper_mark_eV": -0.9}, "Zn 3d": {"electrons_per_atom": 10.0, "centre_eV": -7.32, "lower_mark_eV": -7.8, "upper_mark_eV": -6.9}}, "states_at_the_fermi_level_per_eV_per_atom": 0.62, "mean_states_per_eV_per_atom_in_ranges_from_the_fermi_level": {"−1.5 to 0 eV": 0.73, "−0.3 to 0 eV": 0.62, "0 to 0.3 eV": 0.55, "0 to 1.5 eV": 0.46}, "shares_at_the_fermi_level_percent": {"Y 4d": 39, "Ni 3d": 19, "Zn 3d": 1, "the rest": 41}, "states_at_the_fermi_level_per_eV_per_atom_of_its_element": {"Y 4d": 1.2, "Ni 3d": 0.6, "Zn 3d": 0.013}}, "ground_state": {"method": "r²SCAN", "program": "our DFT code", "energy_above_hull_meV_per_atom": 87, "magnetic_order": "none"}, "notes_on_the_results": {"notes": ["Within 1.5 eV of the Fermi level the density of states, per eV and atom and averaged over about 0.1 eV, is highest (1.38) at the lower end of that range. Within 1.5 eV of the Fermi level it is lowest (0.38) at +1.25 eV.", "The rest of the states lies in shells that aren't named, such as most elements' outer s, or in no orbital, as between the atoms. At the Fermi level it is so large that the named shells are a poor description. Most metals' empty p shells aren't projected on, so their neighbours' counts and shares take in part of that weight."]}, "run_times": {"this_property": ["Our DFT code, r²SCAN single point with density of states (10 atoms, 324 k-points, 1,760-point k-mesh for the density of states): 62 s on 16 vCPUs (Intel Xeon)."]}}